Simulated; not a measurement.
{"formula": "Sc4CoRu2In", "space_group": "R-3m", "property": "orbital make-up of the electronic states", "method": {"name": "r²SCAN, with Löwdin's projections of the states", "program": "our DFT code", "known_error": "In our tests on 61 crystals, our DFT code and VASP agreed within 0.05 eV on a centre and 1 point on a share nine times in ten, but another choice of orbitals often changes a share by 10 to 60% of itself, and typically moves a centre by 0.1 eV, or by 0.3 for an early metal's d and 0.7 for a metal's p."}, "notes": ["Our DFT code projects the states on free atoms' orbitals, made orthogonal by Löwdin's method, and our own script averages over energy, so counts and shares are approximate.", "A shell's centre is the mean energy of the middle 80% of its filled states, over all its element's atoms, and its marks are the means around their 10% and 90% points. Its count includes its share of the bonds, so a formally empty shell has one too.", "Energies are from the Fermi level, and states are counted down to −12 eV, or −17 for Sc 3d, In 5s and In 5p. A shell may have gaps between its marks, so its centre is a mean and needn't be a level. Weight in a distant band can pull a mark far out, and the centre too.", "Densities of states are of both spins, and are converged to about 5%, except beside narrow peaks and in dips. Those at the Fermi level are averaged over about 0.1 eV, so beside a steep edge they take in its tail.", "The rest of the states lies in shells that aren't named, such as most elements' outer s, or in no orbital, as between the atoms. Most metals' empty p shells aren't projected on, so their neighbours' counts and shares take in part of that weight.", "The d shell of Sc is wide enough to take in part of the neighbours' states, so its weight in the filled states and at the Fermi level can be too high.", "These states are calculated without spin–orbit coupling, which would split In 5p.", "The remaining notes are on the crystal's structure and ground state.", "r²SCAN puts the magnetic metals Cr, Fe and Co too low in energy beside many of their compounds, so one that has been made can seem unstable, most of all where that element is among its competing phases.", "A non-collinear magnetic order, of which none was calculated, may be lower.", "r²SCAN can give a metal moments that are too large, or that the real one lacks, and can choose the wrong order."], "caution": "The crystal's structure or ground state is in some doubt; see the notes after the results.", "values": {"filled_shells": {"Sc 3d": {"electrons_per_atom": 1.8, "centre_eV": -1.87, "lower_mark_eV": -3.6, "upper_mark_eV": -0.4}, "Co 3d": {"electrons_per_atom": 7.9, "centre_eV": -1.86, "lower_mark_eV": -3.1, "upper_mark_eV": -0.9}, "Ru 4d": {"electrons_per_atom": 7.5, "centre_eV": -1.95, "lower_mark_eV": -3.1, "upper_mark_eV": -1.1}, "In 5s": {"electrons_per_atom": 1.2, "centre_eV": -6.29, "lower_mark_eV": -7.3, "upper_mark_eV": -2.9}, "In 5p": {"electrons_per_atom": 2.6, "centre_eV": -2.33, "lower_mark_eV": -4.1, "upper_mark_eV": -0.4}}, "states_at_the_fermi_level_per_eV_per_atom": 0.5, "mean_states_per_eV_per_atom_in_ranges_from_the_fermi_level": {"−1.5 to 0 eV": 0.89, "−0.3 to 0 eV": 0.56, "0 to 0.3 eV": 0.43, "0 to 1.5 eV": 0.54}, "shares_at_the_fermi_level_percent": {"Sc 3d": 41, "Ru 4d": 18, "In 5p": 12, "Co 3d": 8, "In 5s": 1, "the rest": 19}, "states_at_the_fermi_level_per_eV_per_atom_of_its_element": {"Sc 3d": 0.41, "Co 3d": 0.31, "Ru 4d": 0.35, "In 5s": 0.054, "In 5p": 0.49}}, "structure": {"cell": {"a": 4.623, "c": 22.723}, "sites": [["Sc", "6c", 0, 0, 0.1165], ["Sc", "6c", 0, 0, 0.369], ["Co", "3a", 0, 0, 0], ["Ru", "6c", 0, 0, 0.249], ["In", "3b", 0, 0, 0.5]], "relaxed_in": "r²SCAN", "starting_structure": "a calculated one from the Alexandria database"}, "ground_state": {"method": "r²SCAN", "program": "our DFT code", "energy_above_hull_meV_per_atom": 65, "magnetic_order": "antiferromagnetic"}, "notes_on_the_results": {"notes": ["Within 1.5 eV of the Fermi level the density of states, per eV and atom and averaged over about 0.1 eV, is highest (1.67) at −1.05 eV. It stays above half of that from −2.68 to −0.88 eV, which reaches beyond those 1.5 eV. Within 1.5 eV of the Fermi level it is lowest (0.37) at +0.30 eV.", "The remaining notes are on the crystal's structure and ground state.", "In its magnetic order, a distortion strains the crystal by up to 0.6%, which is averaged out in the structure that is given."]}, "run_times": {"this_property": ["Our DFT code, r²SCAN single point with density of states, 2 runs (16 atoms, 320 k-points, 2,025-point k-mesh for the density of states, spin-polarised): 1.8 to 2.3 min each on 16 vCPUs (AMD EPYC)."]}}